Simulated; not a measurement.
{"formula": "FeCoGe4", "space_group": "I4/mcm", "property": "altermagnetism and spin splitting", "method": {"name": "r²SCAN", "program": "dft", "known_error": "Its classing of a given order agreed with a second analysis for all 137 antiferromagnets in our tests, and r²SCAN overstated the largest splitting by 40% in the one metal that we set against photoemission (Yang et al., arXiv:2405.12575)."}, "notes": ["The remaining notes are on the crystal's structure and ground state.", "r²SCAN puts the magnetic metals Cr, Fe and Co too low in energy beside many of their compounds, so one that has been made can seem unstable, most of all where that element is among its competing phases.", "r²SCAN can give a metal moments that are too large, or that the real one lacks, and can choose the wrong order."], "structure": {"cell": {"a": 5.775, "c": 10.34}, "sites": [["Fe", "4c", 0, 0, 0], ["Co", "4a", 0, 0, 0.25], ["Ge", "16l", 0.1566, 0.6566, 0.1324]], "relaxed_in": "r²SCAN", "starting_structure": "a calculated one from the Alexandria database"}, "values": {"is_altermagnet": true, "largest_spin_moment_within_a_sphere_μB": 2.42, "wave_type": "g", "mean_splitting_in_the_top_1_eV_of_filled_states_eV": 0.057, "mean_splitting_in_the_bottom_1_eV_of_empty_states_eV": 0.05, "largest_splitting_in_those_filled_states_eV": 0.537, "largest_spin_polarisation_of_a_current_percent": 0, "is_clearly_below_other_sorts_of_order": null, "best_other_order_less_best_altermagnet_meV_per_magnetic_atom": 32}, "ground_state": {"method": "r²SCAN", "program": "dft", "energy_above_hull_meV_per_atom": 201, "magnetic_order": "antiferromagnetic"}, "notes_on_the_results": {"notes": ["In the calculated order, spins are opposed in all of the Fe–Fe pairs at 4.08 Å and in all at 5.17 Å. The real crystal's pattern can be another.", "It is an altermagnet, of g-wave type. No translation or inversion takes one spin's atoms to the other's, but a twofold rotation does. So the two spins' bands are split, with a sign that changes across four surfaces through Γ. Of the orders that were searched, the best that isn't an altermagnet lies 32 meV per Fe higher. That compares the best order of each sort on the structure and k-points of the search's rougher runs, and so leaves out what each gains by relaxing. An order that alternates from cell to cell is no altermagnet. For each of the 3 distinct ways to double the cell, the one that is most like this order was also run, with no atom moved from this order's own relaxed structure. The lowest of those, which alternates across the (001) planes, lies 61 meV per Fe higher. The energy that is given for the best other order counts the lowest of the doubled cells too.", "The splittings leave out spin–orbit coupling, and are between each band and the same band of the other spin at its k-point. A mean splitting is over a mesh of 1,009 k-points that is skewed to keep off the planes where symmetry allows no splitting. The largest splitting found in the top 1 eV of the filled states is 0.54 eV, between −1.11 and −0.57 eV from the Fermi level, at a point near k = (0.49, 0.3, 0.07). Bands are paired in order of energy, which understates a splitting where they cross. By its symmetry, a current is unpolarised in every direction. Here k is in the reciprocal axes of the conventional cell."]}, "run_times": {"this_property": ["r²SCAN single point with band energies (12 atoms, 600 k-points, bands at 504 k-points, spin-polarised): 1.8 min on 16 vCPUs (Intel Xeon).", "r²SCAN single point, 4 runs (spin-polarised): from 16 s (12 atoms, 256 k-points) to 84 s (24 atoms, 128 k-points) on 16 vCPUs (Intel Xeon), summing to 3.4 min.", "Together these used 82 vCPU-minutes."]}}